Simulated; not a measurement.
{"formula": "BaScF5", "space_group": "C2/c", "property": "refractive index and optical absorption", "method": {"name": "r²SCAN by independent particles, moved to HSE06's gap, without excitons, local fields, phonons or spin–orbit coupling", "program": "dft", "known_error": "In our tests on 54 crystals with direct gaps over 1.2 eV, it missed the refractive index measured below the gap by 3% on average, while Abbe numbers were about a quarter too high, and absorption near the edge was often only half the measured."}, "notes": ["The onsets rest on HSE06's gap, which is too narrow in such halides, and leave out excitons, which lower a real edge and so take back part of that error. In our tests on five, that gap lay from 1.5 eV under the measured edge of absorption to 0.3 above it.", "The remaining notes are on the crystal's structure and ground state.", "The gap of a halide in r²SCAN is typically 25 to 35% too narrow, by our tests."], "structure": {"cell": {"a": 4.478, "b": 15.321, "c": 5.557, "beta": 91.59}, "sites": [["Ba", "4e", 0, 0.1666, 0.25], ["Sc", "4e", 0, 0.4272, 0.25], ["F", "4e", 0, 0.8793, 0.25], ["F", "8f", 0.0099, 0.3236, 0.0133], ["F", "8f", 0.2283, 0.4751, 0.5822]], "relaxed_in": "r²SCAN", "starting_structure": "a guess, made by putting other elements into another crystal's structure, and relaxing or resizing it with learned potentials"}, "values": {"refractive_index_at_long_wavelengths": 1.57, "electronic_permittivity": 2.48, "refractive_index_at_589_nm": 1.58, "refractive_index_at_589_nm_by_polarisation": {"along a": 1.57, "along c": 1.58, "along b": 1.6}, "birefringence_at_long_wavelengths": 0.023, "birefringence_at_589_nm": 0.024, "abbe_number": 84, "onset_of_direct_absorption_at_1_per_μm_eV": 8.45, "onset_above_band_gap_eV": 0.06, "onset_of_direct_absorption_at_10_per_μm_eV": 8.93, "direct_absorption_at_589_nm_per_μm": 0, "efficiency_of_an_ideal_solar_cell_0.5_μm_thick_by_direct_absorption_percent": 0.0}, "ground_state": {"method": "r²SCAN", "program": "dft", "energy_above_hull_meV_per_atom": 32, "magnetic_order": "none"}, "notes_on_the_results": {"notes": ["Every transition is moved up by 1.80 eV, which makes the least direct gap 8.40 eV, as in HSE06. That is also its band gap.", "The transition across r²SCAN's least direct gap, at Γ, is weak: its Kane energy 2|p|²/m is 0.07 eV, as a mean over polarisations. The first transition at that point whose mean Kane energy is 1 eV or more lies 1.22 eV higher.", "The polarisations' onsets lie close together: their spread, from where one reaches 1 per μm to where all do, is 0.05 eV.", "Up to 15 eV, the mean ε₂, smoothed, has peaks of 2.3 at 9.6 eV and 2.8 at 11.5 eV."]}, "run_times": {"this_property": ["HSE06 single point with band energies (14 atoms, 36 k-points, bands at 5 k-points): 22 s on 16 vCPUs (AMD EPYC).", "r²SCAN single point with independent-particle optics, 2 runs (14 atoms, 80 k-points): 21 s (1 k-point for the optics, 52 empty bands) and 7.5 min (68 empty bands) on 4 vCPUs (AMD EPYC).", "Together these used 37 vCPU-minutes."]}}